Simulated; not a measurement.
{"formula": "Mg8Ir2Pt", "space_group": "Immm", "property": "electric field gradients and quadrupole couplings", "method": {"name": "r²SCAN", "program": "dft", "known_error": "These runs use's own PAW data, which differ from the ground state's."}, "notes": ["The gradients are for atoms at rest. Vzz is the tensor's principal value of largest size. A coupling is the size of eQVzz/h, for the isotope's tabulated quadrupole moment Q (Stone, IAEA, INDC(NDS)-0833, 2021). A site's number counts its element's sites in the structure's order.", "Spin–orbit coupling is left out, which can move the gradients at and beside Ir and Pt. In our tests it moved some heavy elements' by next to nothing, and Bi's in Bi₂Se₃ by over half.", "We haven't compared a gradient at Pt with measurement, so the known error doesn't cover it."], "caution": "Some of these results are doubtful; see the notes after them.", "values": {"sites": {"Mg1": {"Vzz_1e21_V_per_m2": -1.41, "asymmetry": 0.54, "isotope": "25Mg", "quadrupole_coupling_size_MHz": 6.8, "highest_NQR_line_MHz": 1.94}, "Mg2": {"Vzz_1e21_V_per_m2": 0.55, "asymmetry": 0.72, "isotope": "25Mg", "quadrupole_coupling_size_MHz": 2.65, "highest_NQR_line_MHz": 0.734}, "Mg3": {"Vzz_1e21_V_per_m2": 1.08, "asymmetry": 0.04, "isotope": "25Mg", "quadrupole_coupling_size_MHz": 5.21, "highest_NQR_line_MHz": 1.56}, "Ir": {"Vzz_1e21_V_per_m2": 3.23, "asymmetry": 0.49, "Vzz_axis": "along b", "isotope": "191Ir", "quadrupole_coupling_size_MHz": 63.8, "highest_NQR_line_MHz": 33.1}, "Pt": {"Vzz_1e21_V_per_m2": 5.62, "asymmetry": 0.29}}}, "structure": {"cell": {"a": 4.455, "b": 6.612, "c": 13.135}, "sites": [["Mg", "4g", 0, 0.2902, 0], ["Mg", "4i", 0, 0, 0.1634], ["Mg", "8l", 0, 0.2253, 0.3467], ["Ir", "4j", 0.5, 0, 0.3168], ["Pt", "2b", 0, 0.5, 0.5]], "relaxed_in": "r²SCAN", "starting_structure": "a calculated one from the Alexandria database"}, "ground_state": {"method": "r²SCAN", "program": "dft", "energy_above_hull_meV_per_atom": 29, "magnetic_order": "none"}, "notes_on_the_results": {"notes": ["At Ir, a coarser mesh of k-points changes the gradient by 18%.", "By Löwdin's projections in the DFT code, Ir's d orbitals hold 8.85 electrons, and dxy + dx²−y² − (dxz + dyz)/2 − dz² is +0.04, with z along the axis of Vzz. These counts move charge from anions to cations, so they compare only between sites with like neighbours, and to about 0.03 electron. A positive imbalance makes Vzz more positive, but uneven p orbitals, which aren't counted, often outweigh it.", "The gradient at Pt is what is left of large parts that cancel.", "The gradient at Ir is less sure than the known error says.", "At Mg1, Mg2, Mg3 and Pt, a coarser mesh of k-points may change the gradient by up to a quarter, or by 0.04 × 10²¹ V/m² where it is small.", "The remaining notes are on the crystal's structure and ground state.", "The crystal's relaxation began in space group C2/m with 11 atoms in the primitive cell, and ended within 0.03 Å of the higher symmetry of space group Immm."]}, "run_times": {"this_property": ["r²SCAN single point with electric field gradients (11 atoms, 960 k-points): 54 s on 4 vCPUs (Intel Xeon).", "r²SCAN single point with electric field gradients on a coarser k-mesh as a check (11 atoms, 480 k-points): 51 s on 4 vCPUs (Intel Xeon).", "r²SCAN single point (11 atoms, 480 k-points): 13 s on 16 vCPUs (AMD EPYC).", "Together these used 10 vCPU-minutes."]}}